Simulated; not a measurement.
{"formula": "HfF4", "space_group": "P2_1/c", "property": "band gap", "method": {"name": "HSE06, without phonons or spin–orbit coupling, but for the values that name the coupling", "program": "dft"}, "notes": ["The change that spin–orbit coupling makes to the gap is from HSE06 made self-consistent with it.", "Coordinates of k are in the reciprocal axes of the conventional cell."], "structure": {"cell": {"a": 5.556, "b": 5.564, "c": 7.927, "beta": 105.87}, "sites": [["Hf", "4e", 0.2117, 0.1664, 0.1704], ["F", "4e", 0.0056, 0.0396, 0.7086], ["F", "4e", 0.1415, 0.6578, 0.5212], ["F", "4e", 0.313, 0.2397, 0.452], ["F", "4e", 0.4823, 0.0432, 0.7348]], "relaxed_in": "r²SCAN", "starting_structure": "a guess, made by putting other elements into another crystal's structure, and relaxing or resizing it with learned potentials"}, "values": {"band_gap_eV": 8.72, "gap_type": "indirect", "valence_top_at": "zone-boundary point k = (0, 0.5, 0.5)", "conduction_bottom_at": "Γ", "least_direct_gap_eV": 8.75, "least_direct_gap_at": "Γ", "band_gap_with_spin_orbit_eV": 8.68, "least_direct_gap_with_spin_orbit_eV": 8.72}, "ground_state": {"method": "r²SCAN", "program": "dft", "energy_above_hull_meV_per_atom": 0, "band_gap_eV": 7.12, "band_gap_with_spin_orbit_eV": 7.07, "magnetic_order": "none"}, "notes_on_the_results": {"on_the_method": {"known_error": "In our tests on 19 halides to which it gave over 6 eV, HSE06 was 2 eV narrower than the measured gap on average."}}, "run_times": {"this_property": ["HSE06 single point with band energies, 2 runs (20 atoms): 18 s (18 k-points, bands at 1 k-point) and 26 s (24 k-points, bands at 5 k-points) on 16 vCPUs (AMD EPYC).", "HSE06+SOC single point with band energies (20 atoms, 18 k-points, bands at 1 k-point): 55 s on 32 vCPUs (AMD EPYC).", "Together these used 41 vCPU-minutes."]}}